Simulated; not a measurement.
{"formula": "Cs2KU2Si4O14", "space_group": "P2/m", "property": "electric field gradients and quadrupole couplings", "method": {"name": "r²SCAN+U (U = 1 eV on uranium)", "program": "dft", "known_error": "In our tests on 74 crystals, none a known magnet or with a U, 83 quadrupole couplings lay typically 10% from the measured ones, but small ones can be far off, and in four salts with nearly degenerate d orbitals Fe's Mössbauer splittings were mostly 1.6 to 3 times too large."}, "notes": ["The gradients are for atoms at rest. Vzz is the tensor's principal value of largest size. A coupling is the size of eQVzz/h, for the isotope's tabulated quadrupole moment Q (Stone, IAEA, INDC(NDS)-0833, 2021). A site's number counts its element's sites in the structure's order.", "Spin–orbit coupling is left out, which can move the gradients at and beside U. In our tests it moved some heavy elements' by next to nothing, and Bi's in Bi₂Se₃ by over half.", "The gradients are those of the magnetic state, whose order, uneven filling of the orbitals or slight distortion can give a site a gradient or an asymmetry that the structure's symmetry forbids. Where it makes a site's atoms differ, the largest is given. An NQR line leaves out the hyperfine field of that order, which would split it.", "The remaining notes are on the crystal's structure and ground state.", "The ground state's moments on uranium are the spins alone, without the orbital moments that spin–orbit coupling brings. The real moments on uranium, and their order, may be quite different, or they may vanish.", "In our tests on UO₂, CeO₂ and CeF₃, the gap in r²SCAN+U was about 1 to 3 eV too narrow (against the measured gaps in Chen and Kaltsoyannis, J. Phys. Chem. C 126, 11426, 2022; Lukens et al., Chemical Science, 2023; and Itoh et al., Journal of Luminescence, 2009).", "With spin–orbit coupling a gap in r²SCAN+U is usually too narrow, so it needn't be nearer the real one than the gap without.", "r²SCAN+U can choose the wrong magnetic order, or give one to a crystal that really has none.", "With a U, an order of the f orbitals can distort a crystal far more than it really does."], "caution": "Some of these results are doubtful; see the notes after them.", "values": {"sites": {"Cs": {"Vzz_1e21_V_per_m2": -3.75, "asymmetry": 0.25, "isotope": "133Cs", "quadrupole_coupling_size_MHz": 0.311, "highest_NQR_line_MHz": 0.066}, "K": {"Vzz_1e21_V_per_m2": 1.33, "asymmetry": 0.04, "Vzz_axis": "along b", "isotope": "39K", "quadrupole_coupling_size_MHz": 1.94, "highest_NQR_line_MHz": 0.971}, "U1": {"Vzz_1e21_V_per_m2": null}, "U2": {"Vzz_1e21_V_per_m2": null}, "Si": {"Vzz_1e21_V_per_m2": 2.37, "asymmetry": 0.96}, "O1": {"Vzz_1e21_V_per_m2": 9.48, "asymmetry": 0.04, "isotope": "17O", "quadrupole_coupling_size_MHz": 5.87, "highest_NQR_line_MHz": 1.76}, "O2": {"Vzz_1e21_V_per_m2": 8.16, "asymmetry": 0.21, "isotope": "17O", "quadrupole_coupling_size_MHz": 5.05, "highest_NQR_line_MHz": 1.5}, "O3": {"Vzz_1e21_V_per_m2": 1.72, "asymmetry": 0.16, "isotope": "17O", "quadrupole_coupling_size_MHz": 1.06, "highest_NQR_line_MHz": 0.317}, "O4": {"Vzz_1e21_V_per_m2": 4.51, "asymmetry": 0.08, "isotope": "17O", "quadrupole_coupling_size_MHz": 2.79, "highest_NQR_line_MHz": 0.836}, "O5": {"Vzz_1e21_V_per_m2": 4.82, "asymmetry": 0.21, "isotope": "17O", "quadrupole_coupling_size_MHz": 2.98, "highest_NQR_line_MHz": 0.886}}}, "structure": {"cell": {"a": 7.222, "b": 7.635, "c": 7.293, "beta": 108.26}, "sites": [["Cs", "2m", 0.2178, 0, 0.7852], ["K", "1b", 0, 0.5, 0], ["U", "1e", 0.5, 0.5, 0], ["U", "1f", 0, 0.5, 0.5], ["Si", "4o", 0.3099, 0.205, 0.3085], ["O", "2l", 0.5, 0.2029, 0.5], ["O", "2m", 0.2524, 0, 0.2486], ["O", "2n", 0.2587, 0.5, 0.7685], ["O", "4o", 0.1258, 0.2933, 0.3518], ["O", "4o", 0.3577, 0.2938, 0.1281]], "relaxed_in": "r²SCAN+U (U = 1 eV on uranium)", "starting_structure": "a measured one from the Crystallography Open Database"}, "ground_state": {"method": "r²SCAN+U", "program": "dft", "energy_above_hull_meV_per_atom": 0, "magnetic_order": "ferrimagnetic", "kind_of_order_is_decided_in_this_method": false}, "notes_on_the_results": {"notes": ["In 10²¹ V/m², Vzz comes out as −11.8 (asymmetry 0.30) at U1 and +10.2 (asymmetry 0.43) at U2. That isn't given as a value, since the f shell may be partly filled, and this calculation can't be relied on for which of its orbitals are filled.", "Where the asymmetry is near 1, Vzz's sign and axis say little.", "The remaining notes are on the crystal's structure and ground state.", "The crystal's relaxation began in space group Cmmm with 23 atoms in the primitive cell, and didn't keep that symmetry.", "The magnetic order is undecided, since the lowest states are too close to rank with confidence.", "The electrons with a U may settle in several states, and this is the lowest that a search found in this cell."]}, "run_times": {"this_property": ["r²SCAN+U single point with electric field gradients (23 atoms, 120 k-points, spin-polarised): 53 s on 16 vCPUs (AMD EPYC)."]}}